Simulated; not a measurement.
{"formula": "NaTl2PaSe4", "space_group": "P2/m", "property": "refractive index and optical absorption", "method": {"name": "r²SCAN with spin–orbit coupling, by independent particles, with the shift that would give HSE06's gap without the coupling, and without excitons, local fields or phonons", "program": "dft", "known_error": "In our tests it missed 15 measured gaps of compounds of Tl, Pb or Bi by 0.4 eV on average, mostly too low, and eight refractive indices were 4% too high."}, "notes": ["Each transition is smeared by 0.1 eV, which limits how well an onset is placed.", "r²SCAN misplaces the f levels of Pa, so the transitions from or to them are unreliable.", "The remaining notes are on the crystal's structure and ground state.", "Few compounds of Pa have been made, so a missing competing phase is likelier than usual.", "Without spin–orbit coupling, a narrow gap in r²SCAN+rVV10 of a compound of Sb, Te, Hg or Tl can be too wide as well as too narrow.", "With spin–orbit coupling a gap in r²SCAN+rVV10 is usually too narrow, so it needn't be nearer the real one than the gap without."], "caution": "Some of these results are doubtful; see the notes after them.", "values": {"refractive_index_at_long_wavelengths": 2.71, "electronic_permittivity": 7.36, "refractive_index_at_589_nm": 3.07, "refractive_index_at_589_nm_by_polarisation": {"at 28° from a": 2.81, "along b": 3.0, "at 11° from c": 3.37}, "birefringence_at_long_wavelengths": 0.363, "birefringence_at_589_nm": 0.566, "abbe_number": null, "onset_of_direct_absorption_at_1_per_μm_eV": 2.03, "onset_above_band_gap_eV": 0.86, "onset_of_direct_absorption_at_10_per_μm_eV": 2.79, "direct_absorption_at_589_nm_per_μm": 1.7, "efficiency_of_an_ideal_solar_cell_0.5_μm_thick_by_direct_absorption_percent": 11.4}, "structure": {"cell": {"a": 7.142, "b": 4.233, "c": 7.959, "beta": 107.1}, "sites": [["Na", "1a", 0, 0, 0], ["Tl", "1f", 0, 0.5, 0.5], ["Tl", "1g", 0.5, 0, 0.5], ["Pa", "1e", 0.5, 0.5, 0], ["Se", "2m", 0.2798, 0, 0.7954], ["Se", "2n", 0.2644, 0.5, 0.2086]], "relaxed_in": "r²SCAN+rVV10", "starting_structure": "a calculated one from the Alexandria database"}, "ground_state": {"method": "r²SCAN+rVV10", "program": "dft", "energy_above_hull_meV_per_atom": 0, "magnetic_order": "none"}, "notes_on_the_results": {"notes": ["Every transition is moved up by 0.85 eV, which without the coupling would make the least direct gap 1.94 eV, as in HSE06. The coupling narrows r²SCAN's least direct gap by 0.15 eV, to 0.94 eV, which the shift makes 1.79 eV. It narrows r²SCAN's band gap by 0.23 eV, and the same change turns the 1.40 eV in HSE06 into 1.17 eV.", "The absorption at 589 nm is rough: near that height above the edge, a sum on this k-mesh without the coupling is up to 40% off the converged absorption. The absorption that is given below without the coupling is the converged one.", "Some polarisation reaches 1 per μm at 1.98 eV, and at 2.13 eV all of them do, a spread of 0.16 eV. The first polarisation lies along c and the last nearly perpendicular to the bc plane, 83° apart.", "Up to 9 eV, the mean ε₂, smoothed by 0.1 eV, has a peak of 12 at 4.6 eV.", "Light of 589 nm lies above the direct gap, so the index there is the real part of a complex one, which we haven't tested and which can change fast with the wavelength. The mean index rises by 0.3014 from 656 to 486 nm, for an Abbe number of 6.9, which doesn't count, since the crystal absorbs at or near those wavelengths.", "Sunlight (AM1.5G) offers 41.4 mA/cm² above the band gap of 1.17 eV, of which a film 500 nm thick on a mirror, with no reflection at its front, absorbs 14.6 by direct transitions. With only the radiative loss of a perfect absorber with that gap, a film's efficiency would be 11.4%. With so indirect a gap a real film also absorbs with a phonon's help, as silicon does, and could be far more efficient.", "Without the coupling, by the same functional and shift, absorption would reach 1 per μm at 2.29 eV, which is 0.89 eV above its band gap of 1.40 eV; the spread between polarisations would be 0.10 eV; at 589 nm the absorption would be 0.14 per μm and the index 3.00; a film's efficiency would be 10.0%."]}, "run_times": {"this_property": ["r²SCAN single point, 2 runs (8 atoms): 8 s (36 k-points) and 17 s (168 k-points) on 4 vCPUs (Intel Xeon).", "r²SCAN single point with band energies (8 atoms, 100 k-points, bands at 170 k-points): 13 s on 16 vCPUs (Intel Xeon).", "r²SCAN single point with band energies (8 atoms, 100 k-points, bands at 29 k-points): 28 s on 4 vCPUs (Intel Xeon).", "HSE06 single point with band energies (8 atoms, 72 k-points, bands at 5 k-points): 94 s on 16 vCPUs (AMD EPYC).", "r²SCAN+SOC single point with band energies (8 atoms, 72 k-points, with a search for the band edges over many further k-points): 8 s on 16 vCPUs (AMD EPYC).", "r²SCAN+SOC ground state and band symmetries (8 atoms, 96 k-points): 37 s on 16 vCPUs (AMD EPYC).", "r²SCAN+SOC single point with independent-particle optics (8 atoms, 250 k-points, 2,000-point k-mesh for the optics, 108 empty bands): 34 min on 32 vCPUs (Intel Xeon).", "r²SCAN single point with independent-particle optics (8 atoms, 250 k-points, 2,000-point k-mesh for the optics, 110 bands): 89 s on 16 vCPUs (Intel Xeon).", "r²SCAN single point with independent-particle optics (8 atoms, 140 k-points, 70-point k-mesh for the optics, 110 bands, k·p interpolation between the k-points): 1.8 min on 4 vCPUs (Intel Xeon).", "Together these used 19 vCPU-hours."]}}